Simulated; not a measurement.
{"formula": "SrMgAg2Ge", "space_group": "Imm2", "property": "optical response and colour of a metal", "method": {"name": "r²SCAN", "program": "dft", "known_error": "In our tests on 21 metals, its reflectance near 633 nm missed the measured one by 4 percentage points in the median, but by 19 to 28 in copper, TiN and AuAl₂, and in an earlier test by 38 in VN."}, "notes": ["The spectrum is that of independent particles, without local fields or spin–orbit coupling. The free electrons' damping isn't calculated, but taken as 0.1 eV. The transitions between bands are smeared by 0.1 eV, and their lifetimes, which would smooth peaks and dips, are left out.", "A reflectance is a flat surface's at normal incidence, and the colour is that of its mirror reflection in daylight. They and ε are means over polarisations. The film is free-standing and has that mean ε, and the sunlight is AM1.5G. The sphere is far smaller than the wavelength, and a value for a range is a mean over photon energy. The dip is the lowest clear local minimum from 390 to 750 nm, and its place is only rough.", "r²SCAN puts the filled d bands of Ag too high, so any transitions from them begin too low, in a true metal by some tenths of an eV.", "The lowest plasmon is taken as the first energy at which ε₁ rises through zero with an ε₂ under 2, or under 5 if that zero is sharp. The strongest peak of energy loss can lie far higher. Over 8 eV ε₁ often grazes zero, so the plasmon can be many eV wide, and another zero could have counted. Its energy hasn't been tested against measurement."], "structure": {"cell": {"a": 4.486, "b": 4.456, "c": 11.56}, "sites": [["Sr", "2a", 0, 0, 0], ["Mg", "2b", 0, 0.5, 0.2625], ["Ag", "2a", 0, 0, 0.6171], ["Ag", "2b", 0, 0.5, 0.7712], ["Ge", "2a", 0, 0, 0.3934]], "relaxed_in": "r²SCAN", "starting_structure": "a calculated one from the Alexandria database"}, "values": {"unscreened_plasma_energy_of_free_electrons_eV": 4.45, "least_unscreened_plasma_energy_over_polarisations_eV": 3.12, "polarisation_of_plasmon_and_onset": "along c", "lowest_plasmon_eV": 9.44, "interband_onset_eV": null, "reflectance_percent": {"450 nm": 57, "550 nm": 52, "633 nm": 51, "650 nm": 52}, "permittivity_at_633_nm": {"ε1": -0.8, "ε2": 15}, "dip_in_reflectance": {"wavelength_nm": 600, "reflectance_percent": 49}, "interband_ε2": {"0.5 eV": 21, "0.75 eV": 17, "1 eV": 13, "1.25 eV": 19, "1.5 eV": 17, "2 eV": 14, "3 eV": 9.6, "5 eV": 4.7}, "plasmonic_quality_−ε1/ε2_at_633_nm": 0.05, "colour_CIELAB": {"L*": 77, "a*": -1, "b*": -5, "C*": 5}, "sunlight_absorbed_by_an_opaque_piece_percent": 45, "daylight_through_a_10_nm_film_percent": 30, "width_of_hyperbolic_range_eV": 0.0, "absorption_of_a_small_sphere_in_water_um2_per_um3": {"400 to 700 nm": 19, "700 to 1350 nm": 6.4}, "mean_interband_ε2_from_800_to_2500_nm": 17}, "ground_state": {"method": "r²SCAN", "program": "dft", "energy_above_hull_meV_per_atom": 78, "magnetic_order": "none"}, "notes_on_the_results": {"notes": ["The free electrons' plasma energy is 4.45 eV (4.1 along a, 3.1 along b and 5.7 along c). The plasmon is given for light polarised along c, where the crystal conducts best. With the transitions between bands, the lowest plasmon lies at 9.44 eV, where that polarisation's ε₁ rises through zero and ε₂, with the free electrons' part, is 1.3.", "Up to 8 eV, the mean ε₂ of the transitions between bands has a local peak of 19 at 1.3 eV. For light polarised along c, the ε₂ of the transitions between bands is already over 1 at 0.3 eV, the lowest energy that is looked at, so no onset is given. A clear window, in which it stays under 1 just above the plasmon, is looked for only where the plasmon lies under 5 eV.", "At 633 nm, by axis, ε is −0.87 + 12i along a, 7.5 + 13i along b and −9.0 + 19i along c. Depending on the polarisation, it reflects 47% along a, 41% along b and 64% along c, a contrast of 22 points by the unrounded values.", "Between 0.5 and 5 eV, a small sphere of it in water absorbs with its most prominent peak at 4.24 eV, where its cross-section for each volume is 99 μm² per μm³ and ε is −2.5 + 2.9i for the polarisation that absorbs most. The sphere's plasmon needs ε₁ near −3.5 and a small ε₂.", "From 0.70 eV to 2.69 eV, ε₁ is negative for one polarisation and positive for another. But to count as hyperbolic it has to be larger in size than ε₂ in both, and no such range is 0.05 eV wide. Within that stretch it comes nearest at 0.92 eV, where ε is 0.71 + 13i along a, 11 + 11i along b and −37 + 19i along c."]}, "run_times": {"this_property": ["r²SCAN single point with independent-particle optics (5 atoms, 512 k-points, 75 bands, k·p interpolation between the k-points): 52 s on 4 vCPUs (AMD EPYC)."]}}